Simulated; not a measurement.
{"formula": "Mn2Te2S", "space_group": "R-3m", "property": "one free layer's structure and bands, and the energy to peel it off the crystal", "method": {"name": "r²SCAN+rVV10", "program": "dft", "known_error": "Layers with moments or a Hubbard U are all but untested against measurement, and in our tests of r²SCAN+rVV10 on others its exfoliation energies lay within the wide scatter of measurements for three crystals and 35% under the one measurement for a fourth, and of gapless layers only graphene has been compared, whose work function it put 0.3 eV too low."}, "notes": ["The layer's values leave out spin–orbit coupling.", "The free layer keeps the order of spins that it has within the crystal, and no other was tried.", "r²SCAN can give a metal moments that the real one lacks, so the layer's may be false, and so may the bands that it has with them.", "The shortest contact between the crystal's layers is Te–Te.", "The layer was relaxed with about 14 Å of vacuum between its images, keeping its symmetry, and wasn't tested for distortions or unstable vibrations. Its cell is converged to about 0.3% by its stress, with any steps made between relaxations in fixed cells.", "The space group and the ground state are the bulk crystal's, as are the sizes of the errors in the later notes, though their warnings about the method hold for the layer too.", "The remaining notes are on the crystal's structure and ground state.", "Without a U, r²SCAN+rVV10 can turn an insulating sulfide or selenide with moments into a metal, as r²SCAN did GaV₄S₈ in our tests, though most such metals had no gap in HSE06 either.", "r²SCAN+rVV10 can give a metal moments that are too large, or that the real one lacks, and can choose the wrong order.", "r²SCAN's large moments on Mn made several metals' volumes over 5% too large in our tests."], "caution": "Some of these results are doubtful; see the notes after them.", "values": {"exfoliation_energy_meV_per_Å2": 20.9, "exfoliation_energy_meV_per_atom": 50, "exfoliation_energy_from_a_better_stacking_meV_per_Å2": 22.6, "layer_band_gap_eV": 0.0, "layer_states_at_fermi_level_per_eV_per_atom": 0.29, "layer_work_function_eV": 5.07, "layer_magnetic_order": "ferromagnetic", "layer_net_moment_μB_per_formula_unit": 8.06, "layer_thickness_between_outermost_nuclei_Å": 6.36, "layer_strain_when_freed_percent": -0.4, "layer_spacing_in_the_crystal_Å": 9.78, "shortest_contact_between_layers_Å": 4.06}, "structure": {"free_layer": {"layer_group_in_its_standard_setting": "p-3m1", "cell": {"a": 3.685, "b": 3.685, "gamma": 120.0}, "columns": ["element", "x", "y", "height_Å", "moment_within_its_sphere_μB"], "atoms": [["Mn", 0.6667, 0.3333, -1.489, 4.03], ["Mn", 0.3333, 0.6667, 1.489, 4.03], ["Te", 0.3333, 0.6667, -3.179, -0.19], ["Te", 0.6667, 0.3333, 3.179, -0.19], ["S", 0.0, 0.0, 0.0, 0.06]], "relaxed_in": "r²SCAN+rVV10"}, "bulk_crystal": {"cell": {"a": 3.7, "c": 29.337}, "sites": [["Mn", "6c", 0, 0, 0.384], ["Te", "6c", 0, 0, 0.2255], ["S", "3a", 0, 0, 0]], "relaxed_in": "r²SCAN+rVV10", "starting_structure": "a calculated one from the Alexandria database"}}, "ground_state": {"method": "r²SCAN+rVV10", "program": "dft", "energy_above_hull_meV_per_atom": 94, "magnetic_order": "ferromagnetic"}, "notes_on_the_results": {"notes": ["By an estimate from runs of rigid layers, the crystal would gain 1.7 meV/Å² by sliding its layers to another stacking.", "The remaining notes are on the crystal's structure and ground state.", "The Mn ions lie on a symmetry axis and, by a rough count from the net moment, may have their d level partly filled, and no run started from a Jahn–Teller distortion that alternates from ion to ion. So r²SCAN+rVV10 could have missed a gap that needs such a distortion, or an order of the orbitals or charges."]}, "run_times": {"this_property": ["r²SCAN+rVV10 single point, 5 runs (5 atoms, 1,575 k-points, spin-polarised): 9 to 34 s each on 16 vCPUs, summing to 96 s.", "r²SCAN+rVV10 single point, 2 runs (5 atoms, 225 k-points, spin-polarised, cell with vacuum): 18 to 22 s each on 4 vCPUs (Intel Xeon).", "r²SCAN+rVV10 relaxation in a fixed cell, 3 runs (5 atoms, 225 k-points, spin-polarised, cell with vacuum): from 8 s (3 steps) to 16 s (4 steps) on 16 vCPUs, summing to 33 s.", "r²SCAN+rVV10 single point with band energies (5 atoms, 225 k-points, bands at 115 k-points, spin-polarised, cell with vacuum): 12 s on 16 vCPUs (Intel Xeon).", "r²SCAN+rVV10 single point with band energies (5 atoms, 225 k-points, bands at 23 k-points, spin-polarised, cell with vacuum): 30 s on 4 vCPUs (Intel Xeon).", "Together these used 42 vCPU-minutes."]}}